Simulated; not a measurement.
{"series": "The ions of Zr(SiH3)X3, in the gas", "what_changes": "the ligand X", "about": "These values are gathered from the members' own records, and the series may have further members that aren't given here. A pair of members is compared in the methods that have both. The methods disagree on it if two put it in opposite orders, each by more than any stated margin, and it's otherwise too close to tell if one is within that margin. Signs are counted likewise. A percentage is null where the mean size is within the margin. Agreement between methods doesn't show that they're right.", "quantities": [{"quantity": "the vertical ionisation energy, in eV", "methods_and_checks": ["Single points in PySCF, in a triple-zeta basis with diffuse functions (quadruple zeta for CCSD(T)), on ωB97X-D3(BJ) structures, with a shared spin–orbit shift and, unless the value is vertical, zero-point energy. A member may never have been made. The check that follows covers only the members that are marked as within it. On 24 measured vertical ionisation energies of transition metals' compounds (d⁰ and d¹⁰ halides and oxides, metallocenes and two carbonyls), ωB97M-V is off by a mean of 0.22 eV (2.3%), which passes the limit of 5% that was set beforehand, as do its trends."], "members": [{"member": "Zr(SiH3)Cl3 (X = Cl)", "ωB97M-V": 9.66, "PBE0-D3(BJ)": 9.46, "r²SCAN-D4": 9.34, "B2GP-PLYP-D3(BJ)": 9.51, "CCSD(T)": 9.61}, {"member": "Zr(SiH3)(NMe2)3 (X = NMe2, dimethylamido)", "ωB97M-V": 8.01, "PBE0-D3(BJ)": 7.55, "r²SCAN-D4": 7.22, "B2GP-PLYP-D3(BJ)": 7.77}, {"member": "Zr(SiH3)(OMe)3 (X = OMe, methoxo)", "ωB97M-V": 8.5, "PBE0-D3(BJ)": 8.27, "r²SCAN-D4": 8.12, "B2GP-PLYP-D3(BJ)": 8.28}], "agreement": {"margin": 0.05, "all methods": {"on_each_member's_sign": {"agree": 3, "disagree": 0}, "on_each_pair's_order": {"agree": 3, "disagree": 0}}, "PBE0-D3(BJ) against ωB97M-V": {"on_each_member's_sign": {"agree": 3, "disagree": 0}, "on_each_pair's_order": {"agree": 3, "disagree": 0}, "mean_difference": -0.297, "mean_absolute_difference_as_percent_of_the_mean_size": 3.4, "mean_absolute_difference_in_changes_between_members_as_percent_of_their_mean_size": 15.8}, "r²SCAN-D4 against ωB97M-V": {"on_each_member's_sign": {"agree": 3, "disagree": 0}, "on_each_pair's_order": {"agree": 3, "disagree": 0}, "mean_difference": -0.497, "mean_absolute_difference_as_percent_of_the_mean_size": 5.7, "mean_absolute_difference_in_changes_between_members_as_percent_of_their_mean_size": 28.5}, "B2GP-PLYP-D3(BJ) against ωB97M-V": {"on_each_member's_sign": {"agree": 3, "disagree": 0}, "on_each_pair's_order": {"agree": 3, "disagree": 0}, "mean_difference": -0.203, "mean_absolute_difference_as_percent_of_the_mean_size": 2.3, "mean_absolute_difference_in_changes_between_members_as_percent_of_their_mean_size": 5.5}}}, {"quantity": "the adiabatic ionisation energy, in eV", "methods_and_checks": ["Single points in PySCF, in a triple-zeta basis with diffuse functions (quadruple zeta for CCSD(T)), on ωB97X-D3(BJ) structures, with a shared spin–orbit shift and, unless the value is vertical, zero-point energy. A member may never have been made. Each ion has the lowest form that any start reached. Other isomers weren't searched for, and may lie lower. The check that follows covers only the members that are marked as within it. On 23 measured adiabatic ionisation energies of transition metals' compounds (small oxides, carbonyls, Cp compounds and three monofluorides), ωB97M-V is off by a mean of 0.22 eV (2.9%), which passes the limit of 5% that was set beforehand, as do its trends."], "members": [{"member": "Zr(SiH3)Cl3 (X = Cl)", "ωB97M-V": 8.95, "PBE0-D3(BJ)": 8.79, "r²SCAN-D4": 8.73, "B2GP-PLYP-D3(BJ)": 8.87, "CCSD(T)": 8.97}, {"member": "Zr(SiH3)(NMe2)3 (X = NMe2, dimethylamido)", "ωB97M-V": 7.29, "PBE0-D3(BJ)": 7.04, "r²SCAN-D4": 6.93, "B2GP-PLYP-D3(BJ)": 7.1}, {"member": "Zr(SiH3)(OMe)3 (X = OMe, methoxo)", "ωB97M-V": 7.77, "PBE0-D3(BJ)": 7.58, "r²SCAN-D4": 7.48, "B2GP-PLYP-D3(BJ)": 7.56}], "agreement": {"margin": 0.05, "all methods": {"on_each_member's_sign": {"agree": 3, "disagree": 0}, "on_each_pair's_order": {"agree": 3, "disagree": 0}}, "PBE0-D3(BJ) against ωB97M-V": {"on_each_member's_sign": {"agree": 3, "disagree": 0}, "on_each_pair's_order": {"agree": 3, "disagree": 0}, "mean_difference": -0.2, "mean_absolute_difference_as_percent_of_the_mean_size": 2.5, "mean_absolute_difference_in_changes_between_members_as_percent_of_their_mean_size": 5.4}, "r²SCAN-D4 against ωB97M-V": {"on_each_member's_sign": {"agree": 3, "disagree": 0}, "on_each_pair's_order": {"agree": 3, "disagree": 0}, "mean_difference": -0.29, "mean_absolute_difference_as_percent_of_the_mean_size": 3.6, "mean_absolute_difference_in_changes_between_members_as_percent_of_their_mean_size": 8.4}, "B2GP-PLYP-D3(BJ) against ωB97M-V": {"on_each_member's_sign": {"agree": 3, "disagree": 0}, "on_each_pair's_order": {"agree": 3, "disagree": 0}, "mean_difference": -0.16, "mean_absolute_difference_as_percent_of_the_mean_size": 2.0, "mean_absolute_difference_in_changes_between_members_as_percent_of_their_mean_size": 7.8}}}, {"quantity": "the adiabatic electron affinity, in eV", "methods_and_checks": ["Single points in PySCF, in a triple-zeta basis with diffuse functions (quadruple zeta for CCSD(T)), on ωB97X-D3(BJ) structures, with a shared spin–orbit shift and, unless the value is vertical, zero-point energy. A member may never have been made. Each ion has the lowest form that any start reached. Other isomers weren't searched for, and may lie lower. The check that follows covers only the members that are marked as within it. On 36 measured adiabatic electron affinities of transition metals' compounds (mostly oxides and carbonyls, with only two halides), ωB97M-V is off by a mean of 0.20 eV (9.8%), which passes the limit of 12% that was set beforehand, as do its trends."], "members": [{"member": "Zr(SiH3)Cl3 (X = Cl)", "ωB97M-V": 1.89, "PBE0-D3(BJ)": 1.8, "r²SCAN-D4": 1.76, "B2GP-PLYP-D3(BJ)": 1.7, "CCSD(T)": 1.77}, {"member": "Zr(SiH3)(NMe2)3 (X = NMe2, dimethylamido)", "ωB97M-V": 0.18, "PBE0-D3(BJ)": 0.15, "r²SCAN-D4": 0.16, "B2GP-PLYP-D3(BJ)": -0.03}, {"member": "Zr(SiH3)(OMe)3 (X = OMe, methoxo)", "ωB97M-V": 0.11, "PBE0-D3(BJ)": 0.12, "r²SCAN-D4": 0.19, "B2GP-PLYP-D3(BJ)": -0.05}], "agreement": {"margin": 0.05, "all methods": {"on_each_member's_sign": {"agree": 1, "disagree": 0, "too_close_to_tell": 2}, "on_each_pair's_order": {"agree": 2, "disagree": 0, "too_close_to_tell": 1}}, "PBE0-D3(BJ) against ωB97M-V": {"on_each_member's_sign": {"agree": 3, "disagree": 0}, "on_each_pair's_order": {"agree": 2, "disagree": 0, "too_close_to_tell": 1}, "mean_difference": -0.0367, "mean_absolute_difference_as_percent_of_the_mean_size": 6.0, "mean_absolute_difference_in_changes_between_members_as_percent_of_their_mean_size": 5.6}, "r²SCAN-D4 against ωB97M-V": {"on_each_member's_sign": {"agree": 3, "disagree": 0}, "on_each_pair's_order": {"agree": 2, "disagree": 0, "too_close_to_tell": 1}, "mean_difference": -0.0233, "mean_absolute_difference_as_percent_of_the_mean_size": 10.6, "mean_absolute_difference_in_changes_between_members_as_percent_of_their_mean_size": 11.8}, "B2GP-PLYP-D3(BJ) against ωB97M-V": {"on_each_member's_sign": {"agree": 1, "disagree": 0, "too_close_to_tell": 2}, "on_each_pair's_order": {"agree": 2, "disagree": 0, "too_close_to_tell": 1}, "mean_difference": -0.187, "mean_absolute_difference_as_percent_of_the_mean_size": 25.7, "mean_absolute_difference_in_changes_between_members_as_percent_of_their_mean_size": 2.8}}}, {"quantity": "the peak of the total cross section for ionisation by electrons, in Å²", "methods_and_checks": ["The binary-encounter-Bethe (BEB) model, on PySCF's Hartree–Fock orbitals with its threshold moved to DFT's ionisation energy, or on G₀W₀'s levels from ωB97X-D3(BJ). Both have core potentials beyond Ne. On 1 measured peak cross section of a transition metal's compound, BEB on Hartree–Fock's levels is off by 0.30 Å² (2.0%), but that is too few to judge."], "members": [{"member": "Zr(SiH3)Cl3 (X = Cl)", "BEB on Hartree–Fock's levels": 16.9, "BEB on G₀W₀'s levels": 19.1}, {"member": "Zr(SiH3)(NMe2)3 (X = NMe2, dimethylamido)", "BEB on Hartree–Fock's levels": 31.7, "BEB on G₀W₀'s levels": 36.6}, {"member": "Zr(SiH3)(OMe)3 (X = OMe, methoxo)", "BEB on Hartree–Fock's levels": 21.1, "BEB on G₀W₀'s levels": 24.4}], "agreement": {"BEB on G₀W₀'s levels against BEB on Hartree–Fock's levels": {"on_each_member's_sign": {"agree": 3, "disagree": 0}, "on_each_pair's_order": {"agree": 3, "disagree": 0}, "mean_difference": 3.47, "mean_absolute_difference_as_percent_of_the_mean_size": 14.9, "mean_absolute_difference_in_changes_between_members_as_percent_of_their_mean_size": 18.2}}}, {"quantity": "the mean static electronic polarisability, in Å³", "methods_and_checks": ["ωB97M-V without its VV10 term, in PySCF, with all electrons in x2c-TZVPPall and diffuse functions. The polarisability is the electronic part alone, from the dipole in small static fields. The check that follows covers only the members that are marked as within it. On 16 measured polarisabilities (of hydrides, halides, three metallocenes and OsO4), ωB97M-V is off by a mean of 0.31 Å³ (3.6%), which passes the limit of 6% that was set beforehand, as do its trends."], "members": [{"member": "Zr(SiH3)Cl3 (X = Cl)", "ωB97M-V": 17.6}, {"member": "Zr(SiH3)(NMe2)3 (X = NMe2, dimethylamido)", "ωB97M-V": 27.8}, {"member": "Zr(SiH3)(OMe)3 (X = OMe, methoxo)", "ωB97M-V": 19.9}]}]}